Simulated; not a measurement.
{"conductor": "RuAl (CsCl type)", "boundary": "Σ37 (610)[001] symmetric tilt boundary", "disorientation_deg": 18.9, "series": ["The resistance of grain boundaries in RuAl (CsCl type): symmetric tilt about [001]", "The resistance of the Σ37 (610)[001] symmetric tilt boundary in cubic conductors"], "method": "Landauer transmission at zero bias between two semi-infinite perfect crystals, from plane-wave PAW DFT in our DFT code, in r²SCAN, PBEsol and LDA, all on one structure. The junction's potential comes from a slab of 231 atoms, with about 15 Å or more of each crystal, k-points that span 57 Å or more, Fermi–Dirac occupations at 300 K and no search for lower electronic states. Each crystal's potential comes from a bulk run of its own. The plane waves fade out smoothly around 450 eV in r²SCAN, 360 eV in PBEsol and 450 eV in LDA. The conductance per area, G, is averaged over the electrons' energies at 300 K, with the atoms at rest, and is summed over 288 inequivalent k-points in r²SCAN, which the program refined. With G₁ and G₂ the perfect crystals' ballistic conductances, the specific resistance is 1/G − (1/G₁ + 1/G₂)/2, a formula that takes the arriving electrons' directions to be randomised. G is both spins' sum, as if they mixed freely in the crystals. 1 fΩ m² is 10⁻¹⁵ Ω m². In r²SCAN, PBEsol and LDA we left out the program's second self-consistent run, at 300 K and on refined k-points.", "structure_found_by": "The clean boundary is flat, ordered and at 0 K. 832 trials on interatomic potentials, ranked by the learned potential PET-MAD, proposed its forms, at the crystal's own composition. r²SCAN relaxed the best in a periodic bicrystal, whose boundaries are about 15 Å apart, and this is the lowest that ended soundly, or the simplest that ties with it. It was then set between two perfect crystals at r²SCAN's lattice, which were held at the offset of that bicrystal's grains, and r²SCAN relaxed the 27 Å between them again, in a slab with about 7 Å or more of each.", "tests": "On 15 ordered grain boundaries in 11 conductors, 25 Å of each crystal in the slab changed the resistance by at most 0.5%. Relaxing a region about 10 Å thicker around each of those boundaries changed its resistance by at most 2%. As a second code, SIESTA with TBtrans repeated 200 of our smaller ordered boundaries in PBEsol, on the same structures and by the same formula. Of those, 95 had a guest, and 183 were drawn at random. It gave no result on 2 more. Our DFT code's whole resistance differed from SIESTA's by a median 1.3%, and by at most 20%.", "lab_check": "We found no usable measurement of the resistance of a boundary or fault in such a compound. On elemental metals' clean boundaries this method missed its lab check, as in earlier studies, since real polycrystals resisted up to several times as much.", "doubts": ["Some of these results are doubtful; see the notes after them."], "results": {"r²SCAN": {"specific_resistance_fOhm_m2": 0.604, "conductance_per_fOhm_m2": 0.7217, "perfect_crystal's_ballistic_conductance_per_fOhm_m2": 1.28, "percent_of_channels_reflected": 43.6, "specific_resistance_by_spin_fOhm_m2": {"up": 1.21, "down": 1.21}, "program's_estimate_of_the_k_sum's_error_in_the_conductance_percent": 0.7}, "PBEsol": {"specific_resistance_fOhm_m2": 0.579, "conductance_per_fOhm_m2": 0.7369, "perfect_crystal's_ballistic_conductance_per_fOhm_m2": 1.29, "percent_of_channels_reflected": 42.7, "specific_resistance_by_spin_fOhm_m2": {"up": 1.16, "down": 1.16}, "program's_estimate_of_the_k_sum's_error_in_the_conductance_percent": 0.8}, "LDA": {"specific_resistance_fOhm_m2": 0.579, "conductance_per_fOhm_m2": 0.7375, "perfect_crystal's_ballistic_conductance_per_fOhm_m2": 1.29, "percent_of_channels_reflected": 42.7, "specific_resistance_by_spin_fOhm_m2": {"up": 1.16, "down": 1.16}, "program's_estimate_of_the_k_sum's_error_in_the_conductance_percent": 0.8}}, "range_across_methods_as_percent_of_their_mean": 4.3, "resistivity_that_one_such_boundary_across_a_line_every_10_nm_would_add_uOhm_cm": {"r²SCAN": 6.04, "PBEsol": 5.79, "LDA": 5.79}, "copper_calculated_likewise": {"boundary": "Σ5 (210)[001] symmetric tilt boundary", "specific_resistance_fOhm_m2": {"r²SCAN": 0.142, "PBEsol": 0.14, "LAK": 0.146}, "this_boundary's_over_that": {"r²SCAN": 4.3, "PBEsol": 4.1}}, "the_boundary": {"about": "In r²SCAN, for the clean boundary in the periodic bicrystal. A bond joins unlike atoms within 3.23 Å. An atom is disturbed if its neighbours lie, as a root mean square, over a tenth of the shortest bond from their places in either grain.", "lattice_constants_A": [2.983, 2.983, 2.983], "energy_J_m2": 1.422, "excess_volume_A3_per_A2": 0.18, "repeat's_area_A2": 54.1, "the_boundary's_plane_is": "a mirror", "disturbed_atoms_per_nm2": 31.4, "net_bonds_missing_per_nm2": 7.4, "shortest_distances_A": {"bicrystal": {"Al–Al": 2.6, "Al–Ru": 2.46, "Ru–Ru": 2.35}, "bulk": {"Al–Al": 2.98, "Al–Ru": 2.58, "Ru–Ru": 2.98}}}, "its_electrons": {"method": "r²SCAN", "percent_reflected_at_0.15_eV_below_the_Fermi_level_at_it_and_0.15_eV_above": [42, 44, 44], "least_and_most_Bader_charge_e": {"between_the_crystals": {"Ru": [-2.64, -1.52], "Al": [1.82, 2.14]}, "in_the_lower_crystal": {"Ru": -2.11, "Al": 2.12}}, "least_and_most_moment_muB": {"Ru": [-0.01, 0.33], "Al": [0.0, 0.0]}}, "structure": {"repeat_in_the_plane_A": [[2.983, 0.0, 0.0], [0.0, 18.1451, 0.0]], "lower_crystal": {"fills_the_heights_below_A": 1.441, "vectors_A": [[2.983, 0.0, 0.0], [0.0, 18.1451, 0.0], [0.0, -2.9424, 0.4904]], "atoms_A": [["Ru", 1.492, 0.0, 7.448], ["Al", 2.983, -1.226, 9.165]]}, "atoms_between_A": [["Ru", 1.492, 17.159, 1.559], ["Al", 0.0, 6.621, 1.802], ["Ru", 1.492, 14.224, 2.054], ["Al", 0.0, 3.674, 2.297], ["Ru", 1.492, 11.287, 2.541], ["Al", 0.0, 0.723, 2.79], ["Ru", 1.492, 8.341, 3.028], ["Al", 0.0, 15.935, 3.286], ["Ru", 1.492, 5.393, 3.518], ["Al", 0.0, 13.009, 3.77], ["Ru", 1.492, 2.437, 4.016], ["Al", 0.0, 10.072, 4.252], ["Ru", 1.492, 17.642, 4.52], ["Al", 0.0, 7.121, 4.738], ["Ru", 1.492, 14.717, 5.013], ["Al", 0.0, 4.159, 5.227], ["Ru", 1.492, 11.795, 5.483], ["Al", 0.0, 1.202, 5.745], ["Ru", 1.492, 8.85, 5.955], ["Al", 0.0, 16.406, 6.258], ["Ru", 1.492, 5.887, 6.442], ["Al", 0.0, 13.498, 6.736], ["Ru", 1.492, 2.932, 6.942], ["Al", 0.0, 10.603, 7.181], ["Ru", 1.492, -0.039, 7.478], ["Al", 0.0, 7.625, 7.65], ["Ru", 1.492, 15.184, 8.012], ["Al", 0.0, 4.642, 8.154], ["Ru", 1.492, 12.304, 8.475], ["Al", 0.0, 1.697, 8.647], ["Ru", 1.492, 9.378, 8.853], ["Al", 0.0, 16.865, 9.245], ["Ru", 1.492, 6.384, 9.339], ["Al", 0.0, 13.96, 9.781], ["Ru", 1.492, 3.396, 9.865], ["Al", 0.0, 11.075, 10.146], ["Ru", 1.492, 0.479, 10.372], ["Al", 0.0, 8.225, 10.506], ["Al", 0.0, 5.051, 11.028], ["Ru", 1.492, 15.645, 11.056], ["Al", 0.0, 2.192, 11.581], ["Ru", 1.492, 12.712, 11.545], ["Ru", 1.492, 9.896, 11.861], ["Ru", 1.492, 6.9, 12.053], ["Al", 0.0, 17.528, 12.09], ["Ru", 1.492, 3.827, 12.925], ["Al", 0.0, 14.237, 12.909], ["Ru", 1.492, 1.057, 13.37], ["Al", 0.0, 11.514, 13.362], ["Al", 0.0, 8.584, 13.404], ["Al", 0.0, 5.663, 13.593], ["Ru", 1.492, 16.13, 13.714], ["Al", 0.0, 2.668, 14.896], ["Al", 0.0, 17.921, 14.896], ["Ru", 1.492, 13.171, 14.896], ["Ru", 1.492, 10.111, 14.896], ["Ru", 1.492, 7.167, 14.896], ["Ru", 1.492, 16.13, 16.078], ["Al", 0.0, 5.663, 16.199], ["Al", 0.0, 8.584, 16.389], ["Al", 0.0, 11.514, 16.431], ["Ru", 1.492, 1.057, 16.423], ["Al", 0.0, 14.237, 16.883], ["Ru", 1.492, 3.827, 16.868], ["Al", 0.0, 17.528, 17.703], ["Ru", 1.492, 6.9, 17.74], ["Ru", 1.492, 9.896, 17.931], ["Ru", 1.492, 12.712, 18.248], ["Al", 0.0, 2.192, 18.212], ["Ru", 1.492, 15.645, 18.736], ["Al", 0.0, 5.051, 18.764], ["Al", 0.0, 8.225, 19.287], ["Ru", 1.492, 0.479, 19.421], ["Al", 0.0, 11.075, 19.647], ["Ru", 1.492, 3.396, 19.928], ["Al", 0.0, 13.96, 20.011], ["Ru", 1.492, 6.384, 20.453], ["Al", 0.0, 16.865, 20.548], ["Ru", 1.492, 9.378, 20.94], ["Al", 0.0, 1.697, 21.145], ["Ru", 1.492, 12.304, 21.318], ["Al", 0.0, 4.642, 21.639], ["Ru", 1.492, 15.184, 21.78], ["Al", 0.0, 7.625, 22.143], ["Ru", 1.492, -0.039, 22.315], ["Al", 0.0, 10.603, 22.612], ["Ru", 1.492, 2.932, 22.851], ["Al", 0.0, 13.498, 23.056], ["Ru", 1.492, 5.887, 23.351], ["Al", 0.0, 16.406, 23.535], ["Ru", 1.492, 8.85, 23.838], ["Al", 0.0, 1.202, 24.047], ["Ru", 1.492, 11.795, 24.31], ["Al", 0.0, 4.159, 24.566], ["Ru", 1.492, 14.717, 24.78], ["Al", 0.0, 7.121, 25.055], ["Ru", 1.492, 17.642, 25.273], ["Al", 0.0, 10.072, 25.541], ["Ru", 1.492, 2.437, 25.777], ["Al", 0.0, 13.009, 26.023], ["Ru", 1.492, 5.393, 26.275], ["Al", 0.0, 15.935, 26.507], ["Ru", 1.492, 8.341, 26.764], ["Al", 0.0, 0.723, 27.003], ["Ru", 1.492, 11.287, 27.251], ["Al", 0.0, 3.674, 27.495], ["Ru", 1.492, 14.224, 27.739], ["Al", 0.0, 6.621, 27.991], ["Ru", 1.492, 17.159, 28.234]], "upper_crystal": {"fills_the_heights_above_A": 28.352, "vectors_A": [[-2.983, 0.0, 0.0], [0.0, -18.1451, 0.0], [0.0, 2.9424, 0.4904]], "atoms_A": [["Ru", 1.492, 0.0, 22.345], ["Al", 0.0, 1.226, 24.061]]}}, "notes_on_the_results": {"doubts": ["In PBEsol and LDA: the program warned of lost moment."]}, "run_times": ["r²SCAN relaxation between two leads, in our DFT code (167 atoms): 525 s on 32 vCPUs (AMD EPYC).", "r²SCAN transmission in our DFT code (231 atoms): 326 s on one H100.", "PBEsol transmission in our DFT code (231 atoms): 290 s on one H100.", "LDA transmission in our DFT code (231 atoms): 278 s on one H100."]}